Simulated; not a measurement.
{"formula": "VPdAl2", "space_group": "P4/mmm", "property": "plasma frequency and Fermi velocity", "method": {"name": "r²SCAN", "program": "The DFT code and BoltzTraP2 26.3.1", "known_error": "In our tests on 28 metals, its plasma frequencies missed the measured ones by 13% in the median and were mostly too high, most of all in the magnets Fe and FeSn, at 1.7 and 2.6 times the measured."}, "notes": ["BoltzTraP2 interpolated the bands from 175 irreducible k-points. The sums over the Fermi surface are at 300 K, without spin–orbit coupling. The plasma frequency is Drude's, unscreened. All electrons are taken to have one mean free path λ, which isn't calculated. Correlations that make electrons heavier are left out.", "These are the figures of the magnetic order that is given, and can change much with that order.", "The remaining notes are on the crystal's structure and ground state.", "r²SCAN can give a metal moments that are too large, or that the real one lacks, and can choose the wrong order."], "structure": {"cell": {"a": 2.797, "c": 7.397}, "sites": [["V", "1a", 0, 0, 0], ["Pd", "1b", 0, 0, 0.5], ["Al", "2h", 0.5, 0.5, 0.2621]], "relaxed_in": "r²SCAN", "starting_structure": "a calculated one from the Alexandria database"}, "values": {"plasma_frequency_eV": 2.93, "rms_fermi_velocity_1e5_m_per_s": 3.67, "resistivity_times_mean_free_path_1e-16_ohm_m2": 22.7, "lowest_plasma_frequency_eV": 2.57, "highest_plasma_frequency_eV": 3.55, "resistivity_times_mean_free_path_along_best_axis_1e-16_ohm_m2": 18.1, "resistivity_times_mean_free_path_along_worst_axis_1e-16_ohm_m2": 25.9}, "ground_state": {"method": "r²SCAN", "program": "dft", "energy_above_hull_meV_per_atom": 61, "magnetic_order": "antiferromagnetic"}, "notes_on_the_results": {"notes": ["The plasma frequency is 2.57 eV in the ab plane and 3.55 along c, with a root mean square of 2.93. On their own k-mesh, these sums have 0.35 states per eV and atom at the Fermi level.", "The resistivity times λ is 25.9 × 10⁻¹⁶ Ω m² in the ab plane and 18.1 along c, with a harmonic mean of 22.7."]}, "run_times": {"this_property": ["r²SCAN single point with band energies, 3 runs (8 atoms, 810 k-points, spin-polarised): from 7 s (bands at 75 k-points) to 11 s (bands at 320 k-points) on 16 vCPUs (AMD EPYC), summing to 26 s.", "BoltzTraP2, band interpolation and Boltzmann transport, 2 runs (8 atoms, 8 bands): 4 s (75 irreducible k-points) and 4 s (175 irreducible k-points) on 4 vCPUs (Intel Xeon).", "Together these used 7.5 vCPU-minutes."]}}